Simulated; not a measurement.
{"formula": "SrCe3S6", "space_group": "P2_1/m", "property": "magnetic ground state among collinear orders", "method": {"name": "r²SCAN+rVV10", "program": "dft", "known_error": "On compounds of Ce, Yb and the actinides in our tests, it told rightly whether a magnet has a net moment or is an antiferromagnet in 29 of 41, and gave moments to 30 of 43 that have no magnetic order. Its competing phases and elements may have used any of our builds. Put on one zero, their energies agreed within 0.13 meV per atom in nine of ten, but about one magnetic run in fifty ended in another state."}, "notes": ["The moments are spins alone, and a site's is that within a sphere whose radius is about 0.4 of its atom's shortest bond.", "A label such as Ce1 counts that element's sites, in the structure's order.", "The polarisation is averaged over about 0.1 eV.", "r²SCAN leaves the 4f electron of trivalent Ce at the Fermi level, which can make an insulator a metal. A partly filled 4f shell has several states in r²SCAN, and a calculation can end in one that is up to 0.1 eV per atom above the lowest.", "r²SCAN+rVV10 can give a metal moments that are too large, or that the real one lacks, and can choose the wrong order.", "The moment on Ce is the spin alone, without the orbital moment, which opposes the spin and is usually larger."], "caution": "Some of these results are doubtful; see the notes after them.", "structure": {"cell": {"a": 11.182, "b": 4.17, "c": 11.599, "beta": 107.35}, "sites": [["Sr", "2e", 0.0806, 0.25, 0.1888], ["Ce", "2e", 0.163, 0.25, 0.5756], ["Ce", "2e", 0.481, 0.25, 0.3245], ["Ce", "2e", 0.6926, 0.25, 0.0172], ["S", "2e", 0.1207, 0.25, 0.9381], ["S", "2e", 0.3874, 0.25, 0.5271], ["S", "2e", 0.4605, 0.25, 0.0845], ["S", "2e", 0.7033, 0.25, 0.7729], ["S", "2e", 0.7373, 0.25, 0.2742], ["S", "2e", 0.9222, 0.25, 0.5993]], "relaxed_in": "r²SCAN+rVV10", "starting_structure": "a calculated one from the Alexandria database"}, "values": {"magnetic_order": "ferromagnetic", "kind_of_order_is_decided_in_this_method": false, "net_moment_μB_per_formula_unit": 2.0, "magnetisation_T": 0.09, "site_moments_μB": {"Ce1": 0.72, "Ce2": 0.76, "Ce3": 0.64, "S2": -0.03, "S3": -0.05, "S4": -0.03, "S5": -0.03}, "spin_polarisation_at_fermi_level_percent": 100, "whole_band_gap_of_the_insulating_spin_eV": 2.08, "list_of_orders": [{"order": "spins opposed in none of the Ce1–Ce1 pairs at 4.11 Å, none of the Ce1–Ce2 pairs at 4.33 Å, all of the Ce2–Ce2 pairs at 4.48 Å, none of the Ce1–Ce3 pairs at 4.97 Å and all of the Ce1–Ce2 pairs at 5.22 Å", "energy_meV_per_magnetic_atom": -0.3}, {"order": "parallel spins", "energy_meV_per_magnetic_atom": 0}, {"order": "spins opposed in none of the Ce1–Ce1 pairs at 4.11 Å, all of the Ce1–Ce2 pairs at 4.33 Å, none of the Ce2–Ce2 pairs at 4.48 Å, all of the Ce1–Ce3 pairs at 4.97 Å and all of the Ce1–Ce2 pairs at 5.22 Å", "energy_meV_per_magnetic_atom": 0.3}, {"order": "spins opposed in all of the Ce1–Ce1 pairs at 4.11 Å, half of the Ce1–Ce2 pairs at 4.33 Å, none of the Ce2–Ce2 pairs at 4.48 Å, half of the Ce1–Ce3 pairs at 4.97 Å and half of the Ce1–Ce2 pairs at 5.22 Å", "energy_meV_per_magnetic_atom": 0.9}]}, "ground_state": {"method": "r²SCAN+rVV10", "program": "dft", "energy_above_hull_meV_per_atom": 41}, "notes_on_the_results": {"notes": ["By their coarse meshes of k-points, the list's energies can be several meV off.", "The magnetic order is undecided, since the lowest states are too close to rank with confidence. One of them has opposed spins and no net moment, and the values are for another.", "No state is clearly lower than this one, of those found from 43 collinear starts. The list's distances and energies, per Ce, are from rougher runs with fewer k-points, on the structure relaxed from parallel spins. With the full k-points, and relaxed only where that promised a gain, the best other state lies 0.3 meV per Ce lower. That is so slight that parallel spins are shown by convention. The list leaves out further states, from +0.4 up.", "It is a half-metal, with its gap in the minority spin."]}}